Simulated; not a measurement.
{"formula": "K2SrPuO4", "space_group": "P2/m", "property": "magnetic ground state among collinear orders", "method": {"name": "r²SCAN+U (U = 1 eV on Pu)", "program": "dft", "known_error": "Our tests don't give its error for the magnetic order of a compound of Np or Pu, and it can choose the wrong order, or give one to a crystal that really has none."}, "notes": ["The moments are spins alone, and a site's is that within a sphere whose radius is about 0.4 of its atom's shortest bond.", "A label such as O1 counts that element's sites, in the structure's order.", "The values with spin–orbit coupling rest on a further run, with no atom moved and the spins started along c. All the others leave it out. A small change in an actinide's spin doesn't show that the coupling matters little.", "The moments on plutonium are the spins alone, without the orbital moment, which opposes the spin and is usually as large or larger. The real moments on plutonium, and their order, may be quite different, or they may vanish.", "With spin–orbit coupling a gap in r²SCAN+U is usually too narrow, so it needn't be nearer the real one than the gap without."], "caution": "Some of these results are doubtful; see the notes after them.", "values": {"magnetic_order": "antiferromagnetic", "kind_of_order_is_decided_in_this_method": true, "net_moment_μB_per_formula_unit": 0.0, "site_moments_μB": {"Pu": [3.54, -3.54], "O1": [0.05, -0.05]}, "with_spin_orbit": {"sizes_of_spin_moments_μB": {"Pu": 3.38}}, "without_it_on_the_same_k_points": {"sizes_of_spin_moments_μB": {"Pu": 3.54}}, "list_of_orders": [{"order": "the ground state's order (spins opposed in all of the Pu–Pu pairs at 3.61 Å, all at 6.26 Å and all at 6.53 Å)", "energy_meV_per_magnetic_atom": -6.1}, {"order": "spins opposed in all of the Pu–Pu pairs at 3.61 Å, all at 6.26 Å and none at 6.53 Å", "energy_meV_per_magnetic_atom": -6.1}, {"order": "spins opposed in all of the Pu–Pu pairs at 3.61 Å, none at 6.26 Å and all at 6.53 Å", "energy_meV_per_magnetic_atom": -5.9}, {"order": "spins opposed in all of the Pu–Pu pairs at 3.61 Å, none at 6.26 Å and none at 6.53 Å", "energy_meV_per_magnetic_atom": -5.9}, {"order": "parallel spins", "energy_meV_per_magnetic_atom": 0}]}, "structure": {"cell": {"a": 6.26, "b": 3.605, "c": 6.532, "beta": 108.88}, "sites": [["K", "1a", 0, 0, 0], ["K", "1e", 0.5, 0.5, 0], ["Sr", "1f", 0, 0.5, 0.5], ["Pu", "1g", 0.5, 0, 0.5], ["O", "2m", 0.2697, 0, 0.6887], ["O", "2n", 0.2904, 0.5, 0.3072]], "relaxed_in": "r²SCAN+U (U = 1 eV on Pu)", "starting_structure": "a calculated one from the Alexandria database"}, "ground_state": {"method": "r²SCAN+U", "program": "dft", "energy_above_hull_meV_per_atom": 0}, "notes_on_the_results": {"notes": ["By their coarse meshes of k-points, the list's energies can be several meV off.", "Spins are opposed in all of the Pu–Pu pairs at 3.60 Å. The spins form alternating (1 1 −1) layers, 3.0 Å apart.", "This is the lowest state found from nine collinear starts. The list's distances and energies, per Pu, are from rougher runs with fewer k-points, on the structure relaxed from parallel spins. With the two compared states relaxed and with the full k-points, this state lies 6.3 meV per Pu below parallel spins. The list leaves out further states, from −2.9 up.", "The electrons with a U may settle in several states, and this is the lowest that a search found in this cell."]}}